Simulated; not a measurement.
{"reaction": "Ti(OMe)4 + H2S → Ti(OMe)3(SH) + MeOH", "what": "Exchange of OMe in tetramethoxotitanium with H2S, in the gas", "ligands": {"OMe": "methoxo", "SH": "sulfanyl"}, "about": "Each species is calculated as one uncharged molecule in vacuum, in its lowest form found, whatever its form in a real solid, liquid or vapour. Molecules are chosen to fill series, and some have never been made.", "series": ["Exchange of OMe in M(OMe)4 with H2S, in the gas", "Exchange of X in TiX4 with H2S, in the gas", "Exchange of OMe in Ti(OMe)4 with a co-reactant, in the gas"], "method": {"program": "The DFT code, in Gaussian basis sets, with all electrons and scalar relativity (X2C).", "structures": "Shapes, conformers and spins were searched with the learned potential OrbMol-v2. The lowest few of each spin were then relaxed in PBE0-D3(BJ), which also gave the harmonic vibrations. That used x2c-TZVPPall on C and H, and the energies' basis on other atoms.", "energies": "Single points on those structures, each with a search for lower electronic states, in x2c-TZVPPall (quadruple zeta from K on) with added diffuse functions, and with no counterpoise correction. Open shells are unrestricted, and so is a singlet where that lowers it. Each species has the spin that is lowest in ωB97M-V, which is the main method. ωB97M(2) is a double hybrid.", "CCSD(T)": "On restricted Hartree–Fock orbitals, in x2c-TZVPPall, plus MP2's change on going to x2c-QZVPPall with added diffuse functions. Hf to Hg instead have cc-pwCVTZ-PP and cc-pwCVQZ-PP, with core potentials. The valence is correlated, with any shells just under it, and the rest is frozen. It isn't extrapolated to a complete basis.", "thermal_terms": "An ideal gas at 1 bar, of rigid rotors with PBE0-D3(BJ)'s unscaled harmonic vibrations. The entropy of modes under about 100 cm⁻¹ is damped by Grimme's formula. Only one conformer counts, so entropies and free energies of floppy molecules are rough. All the methods share these terms, and the spin–orbit shift.", "charges_and_bond_orders": "Intrinsic charges and spin populations come from the DFT code's own form of intrinsic atomic orbitals, and bond orders are Wiberg–Mayer indices in similar orbitals.", "spin_orbit_coupling": "Only degenerate radicals' first-order lowering is counted, from their PBE0 orbitals, or for a free atom from the DFT code's built-in PBE atom."}, "check_against_measurements": "This reaction counts as unchecked, as the check had too few cases like it. On 30 measured exchange enthalpies (nearly all the mean, per ligand, of replacing all of a centre's halides, methyls or hydrides with HF or water), ωB97M-V is off by a mean of 5 kJ/mol (11%), and passes the marks that were set beforehand.", "check_of_the_search": "Of 139 random reactions that were searched again, with 2.5 times the effort and other random starts, 0 of 263 species and 2 of 32 saddles came out over 4 kJ/mol lower. The largest fall in a barrier was 41 kJ/mol (13%). The reaction enthalpies moved by a mean of 0.1 kJ/mol (0.04%). That leaves out 1 whose repeat hadn't ended.", "products_less_reactants": {"enthalpy_at_298_K_kJ_per_mol": {"ωB97M-V": 32.0, "PBE0-D3(BJ)": 25.3, "r²SCAN-D4": 30.8, "ωB97M(2)": 28.0, "CCSD(T)": 30.6}, "agreement": "The 5 values agree on its sign. They span 7 kJ/mol, or 21% of ωB97M-V's.", "its_parts_kJ_per_mol": {"ωB97M-V electronic energy": 23.4, "spin–orbit shift": 0.0, "PBE0-D3(BJ) zero-point energy": 10.7, "heating to 298 K": -2.2}, "PBE0-D3(BJ)_entropy_at_298_K_J_per_mol_K": 17, "ωB97M-V_Gibbs_energy_at_1_bar_kJ_per_mol": {"298 K": 27, "500 K": 21, "700 K": 15}, "D3(BJ)_dispersion's_part_of_PBE0's_value_kJ_per_mol": -0.5}, "barrier": {"path": "One step, in the reactant's spin, in which one molecule of the co-reactant binds to the centre, and passes a hydrogen to the leaving ligand's donor atom. No other mechanism was searched, and one may be faster. Any complex of the two reactants isn't calculated here. Where a Lewis acid meets a base such as NH3 or H2O, the barrier from their complex can be higher by 100 kJ/mol or more.", "search": "It's the lowest found in 40 tries with the learned potential OrbMol-v2, refined in PBE0-D3(BJ). Only the potential's own saddle, which lies close by, was followed downhill to both sides.", "check_against_measurements": "This kind of step is unchecked, as the check had no such case. A check on 9 measured activation energies (of β-hydride elimination from alkyls of B, Al and Ga, and of the decay of SiH4, Si2H6 and GeH4) missed its marks, as only 5 gave a saddle in PBE0. With ωB97M-V added for such saddles, 9 of the same cases give one, and ωB97M-V is off by a mean of 10 kJ/mol (6.3%), and most on Si2H6, whose saddle lies under its products. Its changes between like molecules are 83% off, and too few are clear for a verdict.", "notes": ["In enthalpy the saddle lies below the separate products, so parting those takes more than this barrier."], "from_the_separate_reactants_to_the_saddle_without_tunnelling": {"enthalpy_at_298_K_kJ_per_mol": {"ωB97M-V": 31.3, "PBE0-D3(BJ)": 17.8, "r²SCAN-D4": 13.2, "ωB97M(2)": 27.0, "CCSD(T)": 25.9}, "agreement": "The 5 values agree on its sign. They span 18 kJ/mol, or 58% of ωB97M-V's.", "its_parts_kJ_per_mol": {"ωB97M-V electronic energy": 34.1, "spin–orbit shift": 0.0, "PBE0-D3(BJ) zero-point energy": 2.3, "heating to 298 K": -5.2}, "PBE0-D3(BJ)_entropy_at_298_K_J_per_mol_K": -164, "ωB97M-V_Gibbs_energy_at_1_bar_kJ_per_mol": {"298 K": 80, "500 K": 112, "700 K": 142}, "D3(BJ)_dispersion's_part_of_PBE0's_value_kJ_per_mol": -16.1}, "saddle_in_PBE0-D3(BJ)": {"imaginary_wavenumber_cm⁻¹": 849, "breaking": [{"bond": "S–H", "length_Å": 1.585, "order": 0.55}, {"bond": "Ti–O", "length_Å": 1.958, "order": 0.54}], "forming": [{"bond": "O–H", "length_Å": 1.248, "order": 0.36}, {"bond": "Ti–S", "length_Å": 2.877, "order": 0.25}], "moving_hydrogen's_intrinsic_charge_e": 0.25, "centre's_intrinsic_charge_e": 1.49, "atoms_Å": "Ti 0.000 0.000 0.000; C -1.648 -0.170 2.568; O -0.774 -0.466 1.523; H -1.787 0.910 2.664; H -2.619 -0.639 2.388; H -1.243 -0.561 3.505; C 0.706 -2.030 -2.020; O 0.523 -1.556 -0.720; H 1.744 -1.887 -2.340; H 0.051 -1.508 -2.726; H 0.481 -3.100 -2.055; C -2.018 1.578 -1.681; O -1.030 0.687 -1.272; H -1.741 2.022 -2.642; H -2.145 2.377 -0.945; H -2.971 1.056 -1.802; C 3.043 0.151 0.511; O 1.803 0.738 0.196; H 3.054 -0.888 0.177; H 3.217 0.174 1.590; H 3.846 0.697 0.010; S 0.078 2.631 1.163; H 1.332 1.755 0.747; H 0.108 3.341 0.026"}}, "rates": {"method": "Transition-state theory for this one path, with no tunnelling or recrossing, for a free precursor molecule in 100 Pa of the co-reactant. It's capped where the step or its reverse would outrun the collisions of hard spheres 5 Å across. Where the two bind by over about 90 kJ/mol, most of the precursor can be held as their complex, and reacts more slowly than this. It's the forward rate alone, in the high-pressure limit, so a small molecule at a reactor's pressure can be far slower, and a surface far faster. The rates aren't checked against measurements, and an error of 10 kJ/mol changes one 8-fold at 300 °C. The methods share their entropies, whose error can be tenfold too, and isn't in the spread.", "200 °C": {"log10_of_the_rate_per_s": {"ωB97M-V": -1.9, "PBE0-D3(BJ)": -0.4, "r²SCAN-D4": 0.1, "ωB97M(2)": -1.4, "CCSD(T)": -1.3}, "spread_across_methods_in_powers_of_ten": 2.0, "in_ωB97M-V": {"set_by": "the saddle", "ΔH_kJ_per_mol": 32, "log10_of_the_prefactor_of_exp(−ΔH/RT)_per_s": 1.7}}, "300 °C": {"log10_of_the_rate_per_s": {"ωB97M-V": -1.1, "PBE0-D3(BJ)": 0.1, "r²SCAN-D4": 0.5, "ωB97M(2)": -0.7, "CCSD(T)": -0.6}, "spread_across_methods_in_powers_of_ten": 1.6, "in_ωB97M-V": {"set_by": "the saddle", "ΔH_kJ_per_mol": 33, "log10_of_the_prefactor_of_exp(−ΔH/RT)_per_s": 1.9}}, "400 °C": {"log10_of_the_rate_per_s": {"ωB97M-V": -0.6, "PBE0-D3(BJ)": 0.5, "r²SCAN-D4": 0.8, "ωB97M(2)": -0.2, "CCSD(T)": -0.1}, "spread_across_methods_in_powers_of_ten": 1.4, "in_ωB97M-V": {"set_by": "the saddle", "ΔH_kJ_per_mol": 34, "log10_of_the_prefactor_of_exp(−ΔH/RT)_per_s": 2.1}}}, "species": [{"species": "Ti(OMe)4", "name": "tetramethoxotitanium", "formula": "C4H12O4Ti", "spin": "singlet", "starts_relaxed": {"by the learned potential": 32, "by DFT, until clearly higher": 2}, "in_PBE0-D3(BJ)": {"bonds_to_the_centre": [{"ligand": "OMe", "count": 4, "distances_Å": {"Ti–O": 1.792}, "bond_order": 0.96, "relaxed_force_constant_N_per_m": 346, "ligand's_intrinsic_charge_e": -0.38}], "angles_degrees": {"O–Ti–O": [109, 110]}, "centre's_charge_e": {"intrinsic": 1.51, "Bader": 2.32}, "dipole_moment_D": 0.08, "highest_filled_level_eV": -7.65, "orbital_gap_eV": 7.07, "zero_point_energy_kJ_per_mol": 436.7, "entropy_at_298_K_J_per_mol_K": 522, "strongest_harmonic_infrared_bands_[cm⁻¹,km/mol]": [[644, 595], [1167, 660], [1192, 1171], [3005, 403], [3076, 275]], "atoms_Å": "Ti 0.000 0.000 0.000; C -1.435 -0.094 2.677; O -1.194 -0.239 1.314; H -0.596 0.398 3.181; H -2.335 0.509 2.838; H -1.592 -1.073 3.140; C 0.354 -2.254 -2.008; O 0.362 -1.560 -0.803; H 1.362 -2.606 -2.247; H 0.006 -1.621 -2.831; H -0.305 -3.126 -1.939; C -1.805 1.880 -1.556; O -0.682 1.138 -1.204; H -2.161 1.580 -2.547; H -1.558 2.946 -1.591; H -2.620 1.736 -0.839; C 2.861 0.397 0.924; O 1.514 0.661 0.696; H 3.149 -0.582 0.526; H 3.071 0.407 1.998; H 3.481 1.162 0.447"}}, {"species": "H2S", "name": "hydrogen sulfide", "formula": "H2S", "smiles": "S", "spin": "singlet"}, {"species": "Ti(OMe)3(SH)", "name": "trimethoxo(sulfanyl)titanium", "formula": "C3H10O3STi", "spin": "singlet", "starts_relaxed": {"by the learned potential": 32, "by DFT, until clearly higher": 3}, "in_PBE0-D3(BJ)": {"bonds_to_the_centre": [{"ligand": "OMe", "count": 3, "distances_Å": {"Ti–O": 1.773}, "bond_order": 1.02, "relaxed_force_constant_N_per_m": 373, "ligand's_intrinsic_charge_e": -0.34}, {"ligand": "SH", "count": 1, "distances_Å": {"Ti–S": 2.332}, "bond_order": 0.91, "relaxed_force_constant_N_per_m": 177, "ligand's_intrinsic_charge_e": -0.4}], "angles_degrees": {"O–Ti–O": [109, 112, 113], "O–Ti–S": [104, 109, 110]}, "centre's_charge_e": {"intrinsic": 1.39, "Bader": 2.22}, "dipole_moment_D": 3.34, "highest_filled_level_eV": -6.77, "orbital_gap_eV": 5.56, "zero_point_energy_kJ_per_mol": 352.1, "entropy_at_298_K_J_per_mol_K": 506, "strongest_harmonic_infrared_bands_[cm⁻¹,km/mol]": [[647, 140], [1173, 212], [1195, 1071], [1230, 183], [3017, 262]], "atoms_Å": "Ti 0.000 0.000 0.000; C 3.060 -0.022 -0.105; O 1.729 -0.384 0.085; H 3.329 -0.121 -1.161; H 3.709 -0.675 0.483; H 3.232 1.013 0.204; C -1.015 2.713 1.020; O -0.317 1.700 0.368; H -1.744 2.299 1.721; H -1.544 3.327 0.286; H -0.319 3.352 1.570; C -0.877 -2.226 1.895; O -0.886 -1.112 1.061; H 0.138 -2.616 2.023; H -1.277 -1.961 2.878; H -1.505 -3.015 1.470; S -0.719 -0.233 -2.207; H -0.510 -1.561 -2.218"}}, {"species": "MeOH", "name": "methanol", "formula": "CH4O", "smiles": "CO", "spin": "singlet"}], "run_times": ["search over shapes, conformers and spins, with the learned potential OrbMol-v2, 4 runs (3 to 21 atoms): 13 to 120 s each on 4 vCPUs (AMD EPYC).", "PBE0-D3(BJ) relaxations and vibrations, in the DFT code, 2 runs (18 to 21 atoms): 201 to 485 s each on 8 vCPUs (AMD EPYC).", "single points in four functionals, with PBE0's charges and bond orders, in the DFT code, 3 runs (18 to 24 atoms): 91 to 223 s each on 8 vCPUs (AMD EPYC).", "PBE0-D3(BJ) relaxations and vibrations, in the DFT code, 2 runs (3 to 6 atoms): 8 to 16 s each on 4 vCPUs (AMD EPYC).", "single points in four functionals, with PBE0's charges and bond orders, in the DFT code, 2 runs (3 to 6 atoms): 10 to 20 s each on 4 vCPUs (AMD EPYC).", "CCSD(T) in a triple-zeta basis, and MP2 in a quadruple-zeta one, in the DFT code (21 atoms): 356 s on 32 vCPUs (AMD EPYC).", "CCSD(T) in a triple-zeta basis, and MP2 in a quadruple-zeta one, in the DFT code, 2 runs (3 to 6 atoms): 5 to 7 s each on 4 vCPUs (AMD EPYC).", "CCSD(T) in a triple-zeta basis, and MP2 in a quadruple-zeta one, in the DFT code (18 atoms): 625 s on 16 vCPUs (AMD EPYC).", "search for the saddle point, with the learned potential OrbMol-v2 (24 atoms): 833 s on 4 vCPUs (AMD EPYC).", "PBE0-D3(BJ) saddle search and vibrations, in the DFT code (24 atoms): 312 s on 8 vCPUs (AMD EPYC).", "CCSD(T) in a triple-zeta basis, and MP2 in a quadruple-zeta one, in the DFT code (24 atoms): 32 s on one H200."]}